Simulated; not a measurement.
{"material": "P6₃/mmc Pt₂B(0001) on P6₃/mmc Zr(0001)", "family": "joints between two conductors", "design": {"substrate": "Zr", "film": "Pt2B", "fit": 1}, "method": "One abrupt interface between two stoichiometric slabs in vacuum, at 0 K, with the film strained to the substrate. Indices are on the axes of each space group's standard setting. Each crystal was relaxed beforehand in r²SCAN+rVV10 in VASP. The learned potential PET-MAD ranked its faces and endings, and with D3 chose the arrangement, and but for magnetic metals and some other magnets set the film's thinning and inner displacements and each slab's far face, which DFT holds as they are. r²SCAN+rVV10 in our DFT code (PAW, 480 eV, dipole correction) relaxed up to 6 Å on each side of the interface, and the same atoms of each slab alone, for up to three pairs of endings. The values are those of the pair with the highest work of separation less the cost of its two cuts, which is the potential's less what the bare slabs gain in DFT.", "check_against_measurements": {"summary": "The works were compared with published values for 30 pairs. The 6 pairs of solid elements, whose values rest on estimated surface energies, were 0.27 J/m² off (root mean square), but the 24 of a metal on a carbide, nitride or boride, mostly measured as liquid drops and then raised by 28% (the median by which the solid metals' calculated surface energies exceed their liquids' measured surface tensions), were 1.3 J/m² too high on average, and their differences hardly beat predicting none (1.15 against 1.26 J/m²). The work functions of 41 faces, nearly all of elements, were 0.31 eV off, and 0.11 eV too low on average. Works between other compounds, and the distance, are unchecked. About a fifth of the library was added after this comparison: most of its magnets, ordered alloys and semimetals, every crystal of over 24 atoms, and those with Pr, Nd or a noble gas.", "properties": {"work of separation": {"bar": "missed, with an error in a change of 1.18 J/m², against a bar of 0.45 and 1.44 for predicting no change", "least_change_taken_as_resolved": "1.45 J/m²"}, "contact potential": {"bar": "missed, with an error in a change of 0.41 eV, against a bar of 0.30 and 0.82 for predicting no change", "least_change_taken_as_resolved": "0.45 eV"}}}, "warnings": ["Nothing tests how far the two crystals would react in time, or whether this interface could be grown. Other faces, endings or oxygen contents can give very different values."], "substrate": {"formula": "Zr", "space_group": "P6_3/mmc", "lattice_lengths_A": [3.236, 3.236, 5.14], "face": "(0001)", "cells_in_the_ending": 1, "outer_planes_before_relaxing": "Zr, Zr at 2.6 Å", "bare_work_function_eV": 4.39}, "film": {"formula": "Pt2B", "space_group": "P6_3/mmc", "lattice_lengths_A": [2.923, 2.923, 10.326], "face": "(0001)", "cells_in_the_ending": 1, "outer_planes_before_relaxing": "Pt, B at 1.4 Å, Pt at 2.8 Å", "on_the_relaxed_bare_face": "each element's outermost atom lies at a depth of 0.0 Å for Pt and 1.4 Å for B", "note": "The lattice lengths are the unstrained crystal's, and the bare levels the strained film's.", "bare_work_function_eV": 5.43}, "fit": "9 cells of Pt₂B(0001) on 7 of Zr(0001), with [2-1-10] along [5-4-10], in 63.5 Å² and 116 atoms; the film is strained by −2.4% and −2.4% in the plane and +2.9% along its normal", "values": {"work_of_separation_J_per_m2": 4.67, "shortest_distance_across_A": 2.62, "contact_potential_eV": 1.04}, "standard_errors": {}, "definitions": {"work_of_separation_J_per_m2": "The energy to part the interface into two relaxed slabs, with the film still strained.", "shortest_distance_across_A": "The shortest distance between an atom of the substrate and one of the film.", "contact_potential_eV": "The film's work function less the substrate's, on the bare faces that join."}, "search": ["the learned potential PET-MAD, with D3's dispersion, relaxed 32 placings, and has a work of separation of 4.58 J/m² for this one", "Zr ends, before relaxing and in one cell of its face, in Zr, Zr at 2.6 Å", "Pt₂B ends, before relaxing and in one cell of its face, in Pt, B at 1.4 Å, Pt at 2.8 Å"], "other_endings": [], "bonding": "shortest distance across 2.62 Å (Pt–Zr, the film's atom first); contacts within 1.17 times their covalent radii and 0.7 Å of both atoms' shortest: Pt–Zr 28.3 per nm² at 2.62–3.31 Å", "structure": {"cell_A": [[-1.618, 8.408, 0.0], [-6.473, -5.605, 0.0], [0.0, 0.0, 40.32]], "symbols": "Zr Zr Zr Zr Zr Zr Zr Zr Zr Zr Zr Zr Zr Zr Zr Zr Zr Zr Zr Zr Zr Zr Zr Zr Zr Zr Zr Zr Zr Zr Zr Zr Zr Zr Zr Pt B Pt Pt B Pt Pt B Pt Pt B Pt Pt B Pt Pt B Pt Pt B Pt Pt B Pt Pt B Pt Pt B Pt Pt B Pt Pt B Pt Pt B Pt Pt B Pt Pt B Pt Pt B Pt Pt B Pt Pt B Pt Pt B Pt Pt B Pt Pt B Pt Pt B Pt Pt B Pt Pt B Pt Pt B Pt Pt B Pt Pt B Pt", "substrate_atoms": 35, "positions_from_the_learned_potential_A": [[-3.25, -1.87, 7.14], [-4.85, -0.94, 9.57], [-3.24, -1.87, 12.18], [-4.84, -0.93, 14.76], [-3.12, -1.77, 17.28], [-4.87, 0.93, 7.14], [-6.47, 1.87, 9.57], [-4.85, 0.93, 12.18], [-6.47, 1.86, 14.73], [-4.99, 0.95, 17.29], [-1.63, 0.93, 7.14], [-3.24, 1.87, 9.57], [-1.62, 0.93, 12.18], [-3.26, 1.86, 14.76], [-1.6, 1.03, 17.28], [-3.25, 3.74, 7.14], [-4.85, 4.67, 9.57], [-3.24, 3.74, 12.18], [-4.85, 4.7, 14.76], [-3.29, 3.75, 17.27], [-6.48, 3.74, 7.14], [-6.47, -3.74, 9.57], [-6.47, 3.74, 12.18], [-6.47, -3.73, 14.72], [-6.5, 3.72, 17.28], [-6.48, -1.87, 7.14], [-1.62, 4.67, 9.57], [-6.47, -1.87, 12.18], [-1.6, 4.64, 14.76], [-6.38, -1.97, 17.29], [-1.63, 6.54, 7.14], [-1.62, -0.94, 9.57], [-1.62, 6.54, 12.18], [-1.59, -0.92, 14.74], [-1.63, 6.49, 17.27], [-4.0, -1.96, 33.18], [-4.54, 5.21, 31.78], [-4.0, -1.95, 30.29], [-4.54, 5.21, 27.86], [-4.0, -1.95, 26.43], [-4.54, 5.21, 24.99], [-4.04, -1.98, 22.6], [-4.59, 5.22, 21.16], [-4.11, -1.98, 19.76], [-4.54, 0.84, 33.18], [-3.46, -0.4, 31.78], [-4.54, 0.85, 30.29], [-3.46, -0.39, 27.86], [-4.54, 0.85, 26.43], [-3.46, -0.39, 24.99], [-4.52, 0.84, 22.65], [-3.45, -0.47, 21.24], [-4.46, 0.83, 19.87], [-5.08, 3.65, 33.18], [-4.0, 2.4, 31.78], [-5.07, 3.65, 30.29], [-4.0, 2.41, 27.86], [-5.08, 3.66, 26.43], [-4.0, 2.41, 24.99], [-5.07, 3.65, 22.56], [-3.97, 2.42, 21.21], [-5.03, 3.65, 19.67], [-1.84, -0.09, 33.18], [-2.38, 7.08, 31.78], [-1.84, -0.08, 30.29], [-2.38, 7.08, 27.86], [-1.84, -0.08, 26.43], [-2.38, 7.08, 24.99], [-1.84, -0.12, 22.58], [-2.32, 7.06, 21.16], [-1.84, -0.19, 19.72], [-2.38, 2.71, 33.18], [-1.3, 1.47, 31.78], [-2.38, 2.72, 30.29], [-1.3, 1.48, 27.86], [-2.38, 2.72, 26.43], [-1.3, 1.48, 24.99], [-2.36, 2.71, 22.56], [-1.32, 1.4, 21.17], [-2.36, 2.7, 19.67], [-2.92, 5.51, 33.18], [-1.84, 4.27, 31.78], [-2.92, 5.52, 30.29], [-1.84, 4.28, 27.86], [-2.92, 5.52, 26.43], [-1.84, 4.28, 24.99], [-2.94, 5.51, 22.51], [-1.85, 4.26, 21.16], [-2.96, 5.49, 19.61], [-6.16, -3.83, 33.18], [-6.69, 3.34, 31.78], [-6.15, -3.82, 30.29], [-6.7, 3.34, 27.86], [-6.16, -3.82, 26.43], [-6.7, 3.34, 24.99], [-6.18, -3.83, 22.56], [-6.69, 3.39, 21.18], [-6.21, -3.83, 19.68], [-6.7, -1.03, 33.18], [-5.61, -2.27, 31.78], [-6.69, -1.02, 30.29], [-5.62, -2.26, 27.86], [-6.7, -1.02, 26.43], [-5.62, -2.26, 24.99], [-6.72, -0.99, 22.59], [-5.73, -2.25, 21.19], [-6.75, -0.91, 19.73], [-7.23, 1.78, 33.18], [-6.15, 0.54, 31.78], [-7.23, 1.78, 30.29], [-6.16, 0.54, 27.86], [-7.24, 1.79, 26.43], [-6.16, 0.54, 24.99], [-7.22, 1.8, 22.58], [-6.12, 0.59, 21.23], [-7.17, 1.83, 19.7]], "relaxed_positions_A": [[-3.25, -1.87, 7.14], [-4.85, -0.94, 9.57], [-3.24, -1.87, 12.18], [-4.85, -0.93, 14.76], [-3.15, -1.8, 17.28], [-4.87, 0.93, 7.14], [-6.47, 1.87, 9.57], [-4.85, 0.93, 12.18], [-6.47, 1.88, 14.76], [-4.96, 0.93, 17.27], [-1.63, 0.93, 7.14], [-3.24, 1.87, 9.57], [-1.62, 0.93, 12.18], [-3.25, 1.87, 14.78], [-1.62, 0.99, 17.29], [-3.25, 3.74, 7.14], [-4.85, 4.67, 9.57], [-3.24, 3.74, 12.18], [-4.87, 4.7, 14.79], [-3.29, 3.74, 17.28], [-6.48, 3.74, 7.14], [-6.47, -3.74, 9.57], [-6.47, 3.74, 12.18], [-6.48, -3.73, 14.76], [-6.51, 3.7, 17.29], [-6.48, -1.87, 7.14], [-1.62, 4.67, 9.57], [-6.47, -1.87, 12.18], [-1.61, 4.66, 14.8], [-6.4, -1.96, 17.29], [-1.63, 6.54, 7.14], [-1.62, -0.94, 9.57], [-1.62, 6.54, 12.18], [-1.59, -0.92, 14.77], [-1.62, 6.5, 17.29], [-4.01, -2.03, 33.18], [-4.54, 5.13, 31.78], [-4.0, -2.03, 30.29], [-4.55, 5.14, 27.87], [-4.01, -2.02, 26.43], [-4.55, 5.14, 25.0], [-4.05, -1.99, 22.59], [-4.58, 5.2, 21.18], [-4.1, -2.0, 19.77], [-4.55, 0.77, 33.18], [-3.47, -0.47, 31.78], [-4.54, 0.78, 30.29], [-3.47, -0.47, 27.87], [-4.55, 0.78, 26.43], [-3.47, -0.47, 25.0], [-4.49, 0.84, 22.63], [-3.46, -0.48, 21.24], [-4.46, 0.82, 19.85], [-5.09, 3.57, 33.18], [-4.0, 2.33, 31.78], [-5.08, 3.58, 30.29], [-4.01, 2.34, 27.87], [-5.09, 3.58, 26.43], [-4.01, 2.34, 25.0], [-5.06, 3.65, 22.55], [-3.97, 2.39, 21.23], [-5.03, 3.63, 19.69], [-1.85, -0.16, 33.18], [-2.39, 7.0, 31.78], [-1.85, -0.16, 30.29], [-2.39, 7.01, 27.87], [-1.85, -0.16, 26.43], [-2.39, 7.01, 25.0], [-1.84, -0.13, 22.57], [-2.33, 7.05, 21.19], [-1.85, -0.21, 19.73], [-2.39, 2.64, 33.18], [-1.31, 1.4, 31.78], [-2.39, 2.64, 30.29], [-1.31, 1.4, 27.87], [-2.39, 2.65, 26.43], [-1.31, 1.4, 25.0], [-2.35, 2.72, 22.55], [-1.33, 1.39, 21.2], [-2.34, 2.69, 19.7], [-2.93, 5.44, 33.18], [-1.85, 4.2, 31.78], [-2.93, 5.45, 30.29], [-1.85, 4.2, 27.87], [-2.93, 5.45, 26.43], [-1.85, 4.2, 25.0], [-2.93, 5.52, 22.5], [-1.85, 4.26, 21.17], [-2.96, 5.49, 19.62], [-6.16, -3.9, 33.18], [-6.7, 3.26, 31.78], [-6.16, -3.89, 30.29], [-6.7, 3.27, 27.87], [-6.17, -3.89, 26.43], [-6.71, 3.27, 25.0], [-6.19, -3.81, 22.57], [-6.69, 3.38, 21.21], [-6.2, -3.82, 19.71], [-6.7, -1.1, 33.18], [-5.62, -2.34, 31.78], [-6.7, -1.09, 30.29], [-5.63, -2.34, 27.87], [-6.7, -1.09, 26.43], [-5.63, -2.34, 25.0], [-6.71, -0.97, 22.57], [-5.72, -2.25, 21.21], [-6.75, -0.9, 19.73], [-7.24, 1.7, 33.18], [-6.16, 0.46, 31.78], [-7.24, 1.71, 30.29], [-6.16, 0.47, 27.87], [-7.24, 1.71, 26.43], [-6.17, 0.47, 25.0], [-7.21, 1.82, 22.57], [-6.11, 0.58, 21.24], [-7.17, 1.84, 19.72]], "largest_force_eV_per_A": 0.032}, "run_times": ["structure search with the learned potential PET-MAD and D3 (116 atoms): 80 s on 16 vCPUs (Intel Xeon).", "r²SCAN+rVV10 relaxation of a slab in our DFT code, 3 runs (35 to 116 atoms): 54 to 297 s each on 16 vCPUs (Intel Xeon).", "r²SCAN+rVV10 single point of a slab in our DFT code, 3 runs (35 to 116 atoms): 41 to 726 s each on 16 vCPUs (Intel Xeon)."]}